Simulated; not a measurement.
{"formula": "Ga2S3", "space_group": "Imm2", "property": "point defect", "of": {"defect": "Mg on Ga's site"}, "method": {"name": "DD-RSH-CAM supercell at one k-point, with the atoms held where r²SCAN left them after a search in PBEsol, and corrected for its size", "program": "VASP 6.6.1, with our DFT code for the band gap and the permittivities, and pydefect 0.10.1 for the correction", "known_error": "Four deep acceptors' levels were 0.4 to 1.2 eV deeper than measured."}, "notes": ["Charges from +1 to −1 were calculated, in a supercell of 50 atoms whose images lie 11.1 Å apart. There, at one mean-value k-point, away from Γ, VASP relaxed nine defect structures with PBEsol, and then, with r²SCAN, the best at each charge that the defect held. A relaxation stops, often at its first step in the second functional, once it is predicted to gain under 4 meV more in the first or 8 meV in the second, and that gain is counted. One that runs out of steps may have up to 50 meV left. The size correction (after Kumagai and Oba) uses a static permittivity of 7.8 to 11.1 by axis.", "VASP then ran DD-RSH-CAM on four of the defect's structures and on the perfect cell, with the atoms held. Those are the states that were stable in r²SCAN or might become so, and the hybrid hasn't tested any other charge. The valence-band top is the perfect cell's highest level, moved by r²SCAN's step from its k-point to the true top, and the gap of 3.1 eV is DD-RSH-CAM's by our DFT code. DD-RSH-CAM's share of exact exchange falls from 100% at short range to 18% at long range, which is the inverse of the crystal's electronic permittivity, and is half way between at 0.4 Å.", "This Mg has no valence electron left to give once the defect's charge is −1, so at +1 the further holes are on the host's atoms. Only the nearest neighbours are listed, so longer bonds may be left out.", "The remaining notes are on the crystal's structure and ground state.", "The gap in r²SCAN is typically 20 to 30% too narrow, by our tests."], "caution": "Some of these results are doubtful; see the notes after them.", "structure": {"cell": {"a": 3.677, "b": 11.139, "c": 5.365}, "sites": [["Ga", "4d", 0, 0.1592, 0], ["S", "2a", 0, 0, 0.2434], ["S", "4d", 0, 0.3337, 0.236]], "relaxed_in": "r²SCAN", "starting_structure": "a calculated one from the Alexandria database"}, "values": {"host_band_gap_eV": 3.15, "stable_charges": [1, -1], "further_charges_may_be_stable": true, "transition_levels": [{"charges": "+1/-1", "above_valence_band_eV": 0.93, "below_conduction_band_eV": 2.22}]}, "ground_state": {"method": "r²SCAN", "program": "our DFT code", "energy_above_hull_meV_per_atom": 0, "magnetic_order": "none"}, "notes_on_the_results": {"notes": ["As the Fermi level rises through the gap, the defect's charge goes from +1 to −1. (+1/−1) lies 0.93 eV above the valence-band top and 2.22 eV below the conduction-band bottom. It takes more than one electron at once, but there the charge 0 lies 0.02 eV higher, so near that a negative U isn't shown.", "Counting from the valence-band top, the study from r²SCAN's energies, in HSE06's gap of 2.6 eV, has (+1/0) unsettled at 0.18 eV; (0/−1) at 0.83 eV. That puts (0/−1) 1.75 eV below HSE06's conduction-band bottom. That study's energy at a charge of 0 isn't plain r²SCAN's, whose self-interaction tends to spread a carrier. The trapped hole's energy is taken from its orbital, as calculated in the same structure without that carrier.", "At a charge of −1, it has 4 S at 2.34 to 2.45 Å, where Ga had 4 S at 2.20 to 2.32 Å. At a charge of +1, it has 4 S at 2.40 to 2.53 Å, where Ga had 4 S at 2.20 to 2.32 Å, and 2 S atoms have moved 0.7 to 0.9 Å off their sites, and two S have formed a bond of 2.12 Å.", "With self-interaction taken out, the study in r²SCAN traps a hole 0.83 eV from the valence-band top, at a charge of 0. Methods can differ by half an eV or more on such a carrier, even on one structure.", "At a charge of +1 at least one starting structure didn't settle, or rearranged the whole cell, and is left out.", "Another form of this crystal is 3 meV per atom lower, so this one may be unstable to a distortion that this supercell can't hold."]}, "run_times": {"this_property": ["Our DFT code, r²SCAN DFPT permittivity and Born charges with their ground state (5 atoms, 128 k-points, further k-points of its own for the field's response): 54 s on 4 vCPUs (AMD EPYC).", "Our DFT code, RPA@r²SCAN dielectric matrix at one q-point with its ground state (5 atoms, 9 k-points, 986 empty bands, 150 eV screening cutoff): 23 s on 16 vCPUs (Intel Xeon).", "Our DFT code, DD-RSH-CAM single point (5 atoms, 72 k-points): 19 s on 16 vCPUs (Intel Xeon).", "Our DFT code, DD-RSH-CAM's screened stand-in single point with band energies (5 atoms, 72 k-points, bands at 2 k-points): 37 s on 16 vCPUs (Intel Xeon).", "Our DFT code, r²SCAN single point (5 atoms, 72 k-points): 5 s on 4 vCPUs (AMD EPYC).", "Our DFT code, HSE06 single point with band energies (5 atoms, 72 k-points, bands at 2 k-points): 21 s on 16 vCPUs (AMD EPYC).", "Our DFT code, r²SCAN single point with band energies (5 atoms, 243 k-points, bands at 4 k-points): 7 s on 4 vCPUs (AMD EPYC).", "Our DFT code, r²SCAN DFPT Γ-point phonons, permittivity and Born charges with their ground state (5 atoms, 128 k-points, further k-points of its own for the field's response): 19 s on 16 vCPUs (AMD EPYC).", "pydefect, finite-size charge corrections, 18 runs: 2 to 3 s each on 4 vCPUs (AMD EPYC), summing to 43 s.", "Its runs, timed or not, include those on the perfect crystal, and the semilocal search for the defect's structures."]}}